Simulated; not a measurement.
{"material": "GaN with Gd on 8.33% of the cation sites, as a (0001) film at -1% biaxial strain", "series": ["GaN with 4 X on cation sites, in a cell of 48 formula units, as a film at -1% strain: the element X changes", "GaN with 4 Gd on cation sites, in a cell of 48 formula units, as a film: the strain changes", "GaN with n Gd on cation sites, in a cell of 48 formula units, as a film at -1% strain: the number n changes"], "method": "Plane-wave PAW DFT in our DFT code, with static nuclei, in a neutral periodic cell of 48 formula units, Ga44Gd4N48. Structures were searched with the learned potential PET-MAD, which also proposed the steps, and relaxed on r²SCAN+rVV10's forces at the k-point (¼, ¼, ¼). Values in r²SCAN, PBEsol and LDA are each relaxed again in that functional, on its own lattice, and HSE06's are single points on the r²SCAN+rVV10 structures. Energies, gaps and charges are taken on four k-points that include Γ, after a search for lower electronic states, which also tries spin in the main method, and in the others if the gap is narrow. A gap is between the last filled and the first empty level there, a defect's included. The smooth cutoff is centred at 570 eV, or 510 eV in HSE06. The film is a bulk cell with no surfaces, whose plane is held at this strain from the same composition's stress-free wurtzite phase (positive is tensile). Its height is free. The cations are in one fixed quasi-random arrangement. The 4f shell of Gd is held in the core. Coordinations are Hoppe's effective ones, with their weighted bond lengths. The layered structure is the wurtzite's own cell, relaxed with each column's mean buckling held at zero, so it needn't be a minimum. Two cells' levels are lined up by the mean electrostatic potential at their N atoms. There is no vibrational, surface or interface energy.", "known_errors": ["The checks against measurements give mean differences, for r²SCAN+rVV10 unless another method is named. Our marks were set beforehand. A value's is in brackets, and changes between compositions or stresses have to be within 50% of their size, with 80% going the right way.", "The lattice constant a, against AlScN and GaScN films: 0.8% off on 13 values (mark 1%); the changes are 31% off; 9 of 9 go the right way. This met our marks.", "The ratio c/a, against AlScN, AlBN, GaScN and ZnMgO films: 0.9% off on 20 values (mark 1.5%); the changes are 33% off; 12 of 12 go the right way. This met our marks.", "The HSE06 gap, against AlScN, AlBN, AlYN and ZnMgO films: 12% off on 13 values (mark 10%); the changes are 39% off; 7 of 8 go the right way. This missed our marks.", "The dopant's share past which rock salt is lower than wurtzite, against where it first appears in films: 33% off on 4 values (mark 25%). This missed our marks. It's 49% against 35 to 40% in AlScN, 37% against 58% in ZnMgO, and 19% against 30% in AlCrN.", "Other dopants weren't checked, nor the effects of vacancies or strain.", "VASP's r²SCAN+rVV10 differs by 1% on 7 energies (of 339 meV per formula unit on average).", "In undoped crystals, on 33 energies (of 350 meV per formula unit on average), the differences from the RPA are 3% for r²SCAN+rVV10, 5% for r²SCAN, 9% for PBEsol, 6% for LDA and 4% for HSE06.", "A doped cell's stress-free phases are searched twice, the second time harder. So a lower form may remain.", "Another quasi-random arrangement of the dopants changed 36 energies between phases by 5% on average, and 27 meV per formula unit at most."], "energy_over_the_wurtzite_phase_meV_per_formula_unit": {"layered hexagonal (held flat)": {"r²SCAN+rVV10": 558.4, "r²SCAN": 542.1, "PBEsol": 528.2, "LDA": 557.9, "HSE06": 550.6, "methods_agree_on_the_sign": "yes"}}, "lowest_of_these": {"r²SCAN+rVV10": "wurtzite", "r²SCAN": "wurtzite", "PBEsol": "wurtzite", "LDA": "wurtzite", "HSE06": "wurtzite"}, "changes": {"from": "GaN with Gd on 8.33% of the cation sites, as a (0001) film at 0% biaxial strain", "the layered hexagonal (held flat) phase's energy over the wurtzite phase's, in meV per formula unit": {"r²SCAN+rVV10": 45.1, "r²SCAN": 38.5, "PBEsol": 42.5, "LDA": 46.7, "HSE06": 39.4, "methods_agree_on_the_sign": "yes"}, "the wurtzite phase's gap, in eV": {"r²SCAN+rVV10": 0.06, "r²SCAN": 0.06, "PBEsol": 0.05, "LDA": 0.05, "HSE06": 0.08, "methods_agree_on_the_sign": "yes"}, "the wurtzite phase's last filled and first empty levels, in eV": {"HSE06": [-0.01, 0.07]}}, "phases": {"wurtzite": {"search": "PET-MAD relaxed 17 starts, of which 17 kept this phase, and r²SCAN+rVV10 refined 1.", "r²SCAN+rVV10": {"a_A": 3.203, "c_A": 5.254, "c_over_a": 1.641, "mean_u": 0.3761, "least_and_most_buckling_of_a_column_A": [0.5, 0.71], "volume_per_cation_site_A3": 23.33, "by_element": {"Ga": {"coordination": 4.0, "bond_A": 1.944, "bader_charge_e": 1.66}, "Gd": {"coordination": 4.0, "bond_A": 2.218, "bader_charge_e": 1.9}, "N": {"coordination": 3.8, "bond_A": 1.952, "bader_charge_e": -1.68}}, "mean_stress_in_the_plane_GPa": -4.0}, "r²SCAN": {"a_A": 3.21, "c_A": 5.265}, "PBEsol": {"a_A": 3.207, "c_A": 5.262}, "LDA": {"a_A": 3.177, "c_A": 5.216}, "gap_eV": {"r²SCAN+rVV10": 2.35, "r²SCAN": 2.35, "PBEsol": 1.88, "LDA": 2.09, "HSE06": 3.26}}, "layered hexagonal (held flat)": {"r²SCAN+rVV10": {"a_A": 3.203, "c_A": 5.338, "c_over_a": 1.667, "mean_u": 0.5, "least_and_most_buckling_of_a_column_A": [0.0, 0.0], "volume_per_cation_site_A3": 23.71, "by_element": {"Ga": {"coordination": 3.1, "bond_A": 1.847, "bader_charge_e": 1.67}, "Gd": {"coordination": 4.2, "bond_A": 2.213, "bader_charge_e": 1.92}, "N": {"coordination": 2.9, "bond_A": 1.849, "bader_charge_e": -1.69}}, "mean_stress_in_the_plane_GPa": -18.5}, "r²SCAN": {"a_A": 3.21, "c_A": 5.477}, "PBEsol": {"a_A": 3.207, "c_A": 5.347}, "LDA": {"a_A": 3.177, "c_A": 5.277}, "gap_eV": {"r²SCAN+rVV10": 2.28, "r²SCAN": 2.19, "PBEsol": 1.8, "LDA": 2.04, "HSE06": 3.1}, "last_filled_and_first_empty_levels'_shifts_from_the_wurtzite_phase_eV": {"HSE06": [0.1, -0.05]}}}, "r²SCAN+rVV10_structure_of_the_wurtzite_phase": {"cell_A": [[9.608, 0.0, 0.0], [0.0, 11.094, 0.0], [0.0, 0.0, 10.508]], "fractional_positions": {"Ga": "0.9987 0.0024 0.0001; 0.1647 0.2507 0.9985; 0.0017 0.1673 0.2504; 0.1580 0.4152 0.2461; 0.9940 0.9996 0.5000; 0.1595 0.2517 0.4999; 0.9996 0.1672 0.7492; 0.1627 0.4181 0.7544; 0.9978 0.5008 0.9998; 0.1639 0.7495 0.0004; 0.0025 0.6674 0.2499; 0.1600 0.9158 0.2451; 0.9929 0.4982 0.5011; 0.1583 0.7540 0.4998; 0.0009 0.6649 0.7497; 0.1613 0.9153 0.7570; 0.3320 0.0003 0.0017; 0.5005 0.2465 0.0063; 0.3290 0.1722 0.2463; 0.5066 0.4080 0.2477; 0.5072 0.2446 0.4937; 0.3300 0.1604 0.7541; 0.3303 0.5024 0.0107; 0.4960 0.7525 0.9940; 0.3285 0.6785 0.2474; 0.5011 0.9209 0.2435; 0.5058 0.7540 0.5074; 0.3273 0.6709 0.7530; 0.5012 0.9169 0.7560; 0.6688 0.0009 0.9991; 0.8337 0.2491 0.9996; 0.6705 0.1637 0.2495; 0.8368 0.4104 0.2508; 0.6754 0.9969 0.4987; 0.8337 0.2486 0.4992; 0.6687 0.1584 0.7475; 0.8393 0.4151 0.7513; 0.6695 0.4971 0.0025; 0.8385 0.7534 0.9961; 0.8392 0.9212 0.2492; 0.6779 0.4980 0.5047; 0.8362 0.7505 0.5065; 0.6719 0.6699 0.7513; 0.8364 0.9175 0.7506", "Gd": "0.3350 0.9998 0.4956; 0.5008 0.4091 0.7535; 0.3302 0.5034 0.4812; 0.6658 0.6707 0.2500", "N": "0.0007 0.0055 0.1850; 0.1637 0.2518 0.1831; 0.9980 0.1635 0.4379; 0.1388 0.4075 0.4279; 0.0005 0.0018 0.6877; 0.1673 0.2506 0.6890; 0.9996 0.1674 0.9354; 0.1658 0.4179 0.9423; 0.9962 0.5020 0.1854; 0.1627 0.7503 0.1847; 0.9975 0.6630 0.4383; 0.1429 0.9111 0.4280; 0.0004 0.4990 0.6881; 0.1626 0.7530 0.6876; 0.0005 0.6654 0.9352; 0.1639 0.9164 0.9432; 0.3294 0.0035 0.1927; 0.5016 0.2427 0.1898; 0.3302 0.1906 0.4282; 0.5265 0.4071 0.4352; 0.3292 0.9938 0.7085; 0.4986 0.2212 0.6763; 0.3326 0.1680 0.9409; 0.4962 0.4163 0.9644; 0.3332 0.5023 0.2034; 0.4799 0.7628 0.1740; 0.3337 0.6984 0.4314; 0.5262 0.9083 0.4264; 0.3161 0.5095 0.6928; 0.4991 0.7504 0.6948; 0.3300 0.6666 0.9395; 0.5011 0.9200 0.9404; 0.6705 0.9997 0.1844; 0.8360 0.2464 0.1866; 0.6726 0.1608 0.4353; 0.8346 0.4130 0.4369; 0.6692 0.9937 0.6866; 0.8320 0.2489 0.6870; 0.6664 0.1675 0.9357; 0.8342 0.4147 0.9370; 0.6718 0.4817 0.1839; 0.8544 0.7622 0.1789; 0.6690 0.6650 0.4617; 0.8355 0.9131 0.4365; 0.6868 0.5077 0.6881; 0.8383 0.7529 0.6923; 0.6675 0.6669 0.9424; 0.8342 0.9193 0.9357"}}, "run_times": ["one phase's search with PET-MAD, and its r²SCAN+rVV10 relaxations in our DFT code (96 atoms): 164 s on 4 vCPUs (AMD EPYC).", "one phase's search with PET-MAD, and its r²SCAN+rVV10 relaxations in our DFT code (96 atoms): 156 s on 8 vCPUs (AMD EPYC).", "one phase's r²SCAN+rVV10 relaxations in our DFT code as a clamped film, with starts and steps from PET-MAD (96 atoms): 158 s on 8 vCPUs (AMD EPYC).", "one route's r²SCAN+rVV10 relaxations and elastic bands in our DFT code, with starts and steps from PET-MAD (96 atoms): 1,066 s on 8 vCPUs (AMD EPYC).", "r²SCAN+rVV10 single points in our DFT code, with a search for lower electronic states and Bader charges (96 atoms): 1,626 s on 8 vCPUs (Intel Xeon).", "the phases, bands and saddle relaxed again in r²SCAN, in our DFT code, with steps from PET-MAD (96 atoms): 1,277 s on 8 vCPUs (Intel Xeon).", "r²SCAN single points in our DFT code, with a search for lower electronic states (96 atoms): 323 s on 8 vCPUs (Intel Xeon).", "the phases, bands and saddle relaxed again in PBEsol, in our DFT code, with steps from PET-MAD (96 atoms): 735 s on 8 vCPUs (Intel Xeon).", "PBEsol single points in our DFT code, with a search for lower electronic states (96 atoms): 216 s on 8 vCPUs (Intel Xeon).", "the phases, bands and saddle relaxed again in LDA, in our DFT code, with steps from PET-MAD (96 atoms): 1,238 s on 8 vCPUs (Intel Xeon).", "LDA single points in our DFT code, with a search for lower electronic states (96 atoms): 189 s on 8 vCPUs (Intel Xeon).", "HSE06 single points in our DFT code, with a search for lower electronic states (96 atoms): 31 s on one H100."]}